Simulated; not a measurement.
{"step": "AlH(CH3)2Cl* → AlH(CH3)2* + Cl*", "face": "Al₃Ti(110)", "about": "Part of a network of reactions for the thermal atomic layer deposition of Al3Ti on itself. The slab was cut from the crystal at rev-vdW-DF2's lattice (a = 3.833, c = 8.610 Å), and is 8.1 Å thick, with its lowest 57% of atoms held and Al outermost. In rev-vdW-DF2 it had the lowest surface energy of 23 endings of 9 low-index faces that aren't polar, each in its smallest cell, at chemical potentials midway between those of the film's equilibria with its two neighbouring solids. In rev-vdW-DF2's tests of this slab with Cl, CO and an adatom, a finer k-mesh than the energies' moved an energy of adsorption by up to 0.03 eV (1.9%), a wider cell (where the site was the same) by 0.007 eV (0.5%), and more held layers by 0.07 eV (4.5%), where the percentages are of those energies' mean size.", "method": "Plane-wave PAW DFT in our DFT code. rev-vdW-DF2 made the structures and vibrations, from starts that learned potentials proposed, and r²SCAN+rVV10, optB88-vdW and RPBE are single points on those structures. optB88-vdW is close kin to rev-vdW-DF2, so their agreement shows little, and RPBE has no dispersion, so it binds large fragments too weakly. A star marks what is adsorbed. Each fragment is alone in its cell on a clean face, where a film that grows is crowded and rough. Energies are electronic, with no zero-point energy unless they say so. The slab is Al66Ti18, with its lowest 48 atoms held, in a cell of 1.40 nm² by 25 Å, with a dipole correction. Its k-mesh is 2×2 shifted for structures and 3×3 shifted for energies, which are extrapolated from a Gaussian smearing of 0.2 eV. Each energy had a search for lower electronic states. rev-vdW-DF2's also tested for a magnet, and the other methods have spin only where it found one. Wavenumbers are with the slab held still, so by the reduced mass the stretch of a bond to one of its atoms is too low, by up to about half where that atom is much the lighter. Reactants and products are each at their lowest found, and apart, from runs that aren't among those timed here. For a metal complex that any cycle doses, a whole silane, H2, O2, O3 and N2O, that is only among the forms in which it lands from the gas. Atoms count as bonded within 1.22 times the sum of their covalent radii plus 0.1 Å, and hollows of different stacking aren't told apart.", "search": "The learned potential PET-MAD began 18 scans and 40 guesses with the bonds half made, and refined the lowest, which it also tried at 24 other places. Another learned potential climbed from 32 copies of the lowest tops. DFT tried 3 of the lowest paths, and a lower one may exist. Moves between sites and conformers are taken to be faster than the step. One calculator jumped between all these structures, which is the likely cause of any warning on its trajectory's energy.", "known_errors": ["Against 15 barriers of small molecules on Ru, Rh, Ir and NiAl, derived from measurements (three are those of functionals that match molecular beams, one of them RPBE), the mean absolute error was 0.41 eV (46% of the mean size) in rev-vdW-DF2, 0.50 (55%) in r²SCAN+rVV10, 0.35 (39%) in optB88-vdW and 0.16 (18%) in RPBE. On average rev-vdW-DF2 put the 7 from the gas 0.56 eV (77%) too low, the 5 splittings on the surface 0.29 eV (31%) too low and the 3 recombinations 0.28 eV (22%) too high. In rev-vdW-DF2, 29 differences between them of over 0.2 eV (0.87 on average) were 58% off, and 86% had the right sign. So rev-vdW-DF2 missed our pass mark (0.2 eV and 25%, with differences under 50% off and 85% right in sign). RPBE met it. Trends between faces are barely tested. No measured case had a halogen, a precursor or a large ligand, or was on Mo or a silicide.", "In all 26 whole reactions that were checked against tabulated enthalpies (of metal halides, carbonyls and RuO₄), all four methods put the way from the gaseous precursor to the film too far uphill, by a mean 1.6 to 1.9 eV a molecule (47% to 57% of the mean size). Their spread doesn't show this error, and how it's shared among the steps is unknown.", "A random 162 steps were searched again on PET-MAD alone, about three times as hard and from another seed. In rev-vdW-DF2 its top was over 0.1 eV lower (about 14% of a typical barrier) in 24, and that much higher in 11. Only 10 of the lower ones were converged saddles that lead to the products, and those were at most 0.5 eV lower.", "As a test of the program alone, VASP made r²SCAN+rVV10 single points on the same structures for 1099 steps of smaller fragments without spin. Its barriers differed from our DFT code's by a mean 0.004 eV (0.6% of their mean size), and by at most 0.03."], "outcome": "The top is a saddle that was converged on DFT's forces, with a negative curvature along its mode. DFT relaxations from its two sides gave the structures before and after it. Those could stop at 0.05 eV/Å, so either may be a shelf and no true minimum.", "top_above_the_reactants_eV": {"rev-vdW-DF2": 0.21, "r²SCAN+rVV10": 0.22, "optB88-vdW": 0.24, "RPBE": 0.18, "range": "0.06 eV, 28% of their mean size (0.03 eV without RPBE)"}, "reaction_energy_eV": {"rev-vdW-DF2": 0.12, "r²SCAN+rVV10": 0.12, "optB88-vdW": 0.12, "RPBE": -0.06, "range": "0.18 eV, 171% of their mean size (0.00 eV without RPBE)", "signs": "differ, but only by RPBE's"}, "rates": {"about": "By transition-state theory, at kT/h over the highest in free energy of the top and the two sides, with no tunnelling, diffusion or count of equivalent paths. Where two fragments meet, a constant is per site, and is to be multiplied by both coverages. The adsorbate's atoms vibrate harmonically on a rigid slab, with imaginary modes and those under 50 cm⁻¹ raised to that, which understates the entropy of what is loosely bound.", "°C": [200, 300, 400], "forward": {"rev-vdW-DF2_zero_point_change_to_the_top_eV": -0.01, "rev-vdW-DF2_prefactor_over_the_top_at_300_°C_per_s": "4.7e+12", "log10_rate_constant_per_s": {"rev-vdW-DF2": [10.6, 10.9, 11.2], "r²SCAN+rVV10": [10.4, 10.8, 11.1], "optB88-vdW": [10.2, 10.7, 11.0], "RPBE": [10.8, 11.2, 11.4], "range": [0.6, 0.5, 0.4], "range_without_RPBE": [0.4, 0.2, 0.2]}}, "backward": {"rev-vdW-DF2_zero_point_change_to_the_top_eV": -0.02, "rev-vdW-DF2_prefactor_over_the_top_at_300_°C_per_s": "1.8e+12", "log10_rate_constant_per_s": {"rev-vdW-DF2": [11.5, 11.6, 11.7], "r²SCAN+rVV10": [11.3, 11.5, 11.6], "optB88-vdW": [11.1, 11.3, 11.5], "RPBE": [9.9, 10.3, 10.6], "range": [1.6, 1.3, 1.1], "range_without_RPBE": [0.4, 0.3, 0.2]}}}, "in_rev-vdW-DF2": {"apart": {"AlH(CH3)2Cl*": "Al to 2 Al and 1 Ti; C to 1 Al; Cl to 1 Al; H to 1 Al and 1 Ti", "AlH(CH3)2*": "Al to 2 Al and 1 Ti; C to 1 Al; H to 1 Al", "Cl*": "Cl to 2 Al"}, "along_the_path": {"before": {"eV_against_the_top_on_the_structures_mesh": -0.16, "parting_Al1–Cl10_Å": 2.38, "bonded": "Al to 2 Al and 1 Ti; C to 1 Al; Cl to 1 Al; H to 1 Al and 1 Ti"}, "top": {"eV_against_the_top_on_the_structures_mesh": 0.0, "parting_Al1–Cl10_Å": 3.29, "bonded": "Al to 2 Al and 1 Ti; C to 1 Al; Cl to 1 Al; H to 1 Ti"}, "after": {"eV_against_the_top_on_the_structures_mesh": -0.01, "parting_Al1–Cl10_Å": 3.64, "bonded": "Al to 3 Al and 1 Ti; C to 1 Al; Cl to 1 Al; H to 1 Ti"}}, "at_the_top": {"bonds_to_the_slab_Å": {"Al1–Al(s)": [2.62, 2.87], "Al1–Ti(s)": [2.71], "C6–Al(s)": [2.21], "Cl10–Al(s)": [2.24], "H11–Ti(s)": [1.84]}, "own_bonds_Å": {"Al1–C2": 1.97, "Al1–C6": 2.16, "Al1–H11": 1.81}, "bader_charge_e": -1.48, "bader_charges_e": {"Al1": 1.69, "C2": -0.72, "C6": -0.92, "Cl10": -0.82}, "work_function_eV": {"clean": 4.3, "with_it": 4.38}, "d_band_centre_of_the_bonded_atoms_when_clean_eV": 1.23, "largest_move_of_a_slab_atom_Å": 0.19, "wavenumbers_cm-1": "24i 51 58 82 94 131 169 178 191 256 261 297 394 420 550 608 613 640 676 904 1175 1202 1374 1375 1388 1392 1403 2901 2918 2957 2993 3000 3005", "structure_Å": "Al1 0.00 0.00 1.43; C2 0.04 1.08 3.08; H3 0.35 2.13 2.92; H4 -0.95 1.11 3.57; H5 0.75 0.63 3.79; C6 -0.82 -1.81 2.28; H7 -1.81 -1.48 2.63; H8 -0.08 -1.67 3.08; H9 -0.88 -2.91 2.20; Cl10 2.50 -1.94 2.35; H11 1.54 -0.08 0.49; Ti(s) 0.78 0.14 -1.16; Al(s) -0.68 -2.15 0.09; Al(s) -0.61 2.38 -0.05; Al(s) 2.17 -2.10 0.14"}}, "run_times": ["a search for a fragment's poses with the learned potential PET-MAD (95 atoms): 455 s on 16 vCPUs (AMD EPYC).", "a search for a step's saddles with the learned potential PET-MAD (95 atoms): 1,288 s on 16 vCPUs (Intel Xeon).", "rev-vdW-DF2 search for a saddle and its ends in our DFT code, with the learned potential PET-MAD choosing the steps, 2 runs (95 atoms): 643 to 918 s each on 16 vCPUs (AMD EPYC, Intel Xeon).", "rev-vdW-DF2 relaxation of a slab in our DFT code (84 atoms): 22 s on 16 vCPUs (AMD EPYC).", "rev-vdW-DF2 single point on a slab in our DFT code, with a search for lower electronic states, 3 runs (84 to 95 atoms): 16 to 294 s each on 16 vCPUs (AMD EPYC, Intel Xeon).", "r²SCAN+rVV10 single point on a slab in our DFT code, with a search for lower electronic states, 2 runs (84 to 95 atoms): 87 to 413 s each on 16 vCPUs (AMD EPYC, Intel Xeon).", "optB88-vdW single point on a slab in our DFT code, with a search for lower electronic states, 2 runs (84 to 95 atoms): 23 to 60 s each on 16 vCPUs (AMD EPYC, Intel Xeon).", "RPBE single point on a slab in our DFT code, with a search for lower electronic states, 2 runs (84 to 95 atoms): 21 to 65 s each on 16 vCPUs (AMD EPYC, Intel Xeon).", "searches for saddles and their ends with a learned potential, and not DFT (95 atoms): 12 s on one shared H100.", "rev-vdW-DF2 force constants of an adsorbate by finite differences in our DFT code, 2 runs (95 atoms): 397 to 415 s each on 16 vCPUs (AMD EPYC)."]}